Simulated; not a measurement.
{"formula": "K2NpPuSe4", "space_group": "P2/m", "property": "orbital make-up of the electronic states", "method": {"name": "r²SCAN+rVV10, with Löwdin's projections of the states", "program": "our DFT code", "known_error": "In our tests on 61 crystals, our DFT code and VASP agreed within 0.05 eV on a centre and 1 point on a share nine times in ten, but another choice of orbitals often changes a share by 10 to 60% of itself, and typically moves a centre by 0.1 eV, or by 0.3 for an early metal's d and 0.7 for a metal's p."}, "notes": ["Our DFT code projects the states on free atoms' orbitals, made orthogonal by Löwdin's method, and our own script averages over energy, so counts and shares are approximate.", "A shell's centre is the mean energy of the middle 80% of its filled states, over all its element's atoms, and its marks are the means around their 10% and 90% points. Its count includes its share of the bonds, so a formally empty shell has one too.", "Energies are from the valence-band top, and states are counted down to −12 eV, or −17 for K 3p, Np 6d, Pu 6d and Se 4p. A shell may have gaps between its marks, so its centre is a mean and needn't be a level. Weight in a distant band can pull a mark far out, and the centre too.", "In reality the 5f states of Np and Pu are much changed by spin–orbit coupling and by correlation, which are left out, so their figures are only a rough guide.", "The shares of the highest filled and the lowest empty state are means over any states that are degenerate with them. Those within 0.3 eV can differ, since a flatter band nearby can outweigh that state.", "The rest of the states lies in shells that aren't named, such as most elements' outer s, or in no orbital, as between the atoms. Most metals' empty p shells aren't projected on, so their neighbours' counts and shares take in part of that weight.", "The d shells of Np and Pu are wide enough to take in part of the neighbours' states, so their weight in the filled states can be too high.", "These states are calculated without spin–orbit coupling, which would split Se 4p.", "The remaining notes are on the crystal's structure and ground state.", "A partly filled 5f shell has several states in r²SCAN, and a calculation can end in one that is up to 0.1 eV per atom above the lowest, with another gap and another ranking of the magnetic orders.", "The ground state's moments on neptunium and plutonium are the spins alone, without the orbital moments that spin–orbit coupling brings. The real moments on neptunium and plutonium, and their order, may be quite different, or they may vanish.", "r²SCAN puts the filled 5f levels of neptunium and plutonium too high and the empty ones too low, so the real gap may be much wider than r²SCAN's.", "r²SCAN+rVV10 can choose the wrong magnetic order, or give one to a crystal that really has none."], "values": {"filled_shells": {"K 3p": {"electrons_per_atom": 6.0, "centre_eV": -14.47, "lower_mark_eV": -14.6, "upper_mark_eV": -14.3}, "Np 6d": {"electrons_per_atom": 1.9, "centre_eV": null, "lower_mark_eV": null, "upper_mark_eV": -2.4}, "Np 5f": {"electrons_per_atom": 4.2, "centre_eV": -0.73, "lower_mark_eV": -2.0, "upper_mark_eV": -0.4}, "Pu 6d": {"electrons_per_atom": 2.0, "centre_eV": null, "lower_mark_eV": null, "upper_mark_eV": -2.3}, "Pu 5f": {"electrons_per_atom": 5.3, "centre_eV": -1.07, "lower_mark_eV": -2.3, "upper_mark_eV": -0.6}, "Se 4p": {"electrons_per_atom": 4.7, "centre_eV": -2.87, "lower_mark_eV": -3.9, "upper_mark_eV": -2.1}}, "shares_within_0.3_eV_of_the_valence_band_top_percent": {"Np 5f": 67, "Se 4p": 18, "Pu 5f": 10, "Np 6d": 2, "Pu 6d": 1, "the rest": 2}, "shares_within_0.3_eV_of_the_conduction_band_bottom_percent": {"Pu 5f": 87, "Se 4p": 5, "Np 6d": 3, "Np 5f": 2, "Pu 6d": 1, "the rest": 2}, "shares_of_the_highest_filled_state_percent": {"Np 5f": 67, "Se 4p": 26, "Pu 5f": 6, "the rest": 1}, "shares_of_the_lowest_empty_state_percent": {"Pu 5f": 98, "Np 6d": 2}, "other_spins_edge_below_the_valence_band_top_eV": 1.75, "other_spins_edge_above_the_conduction_band_bottom_eV": 1.02, "top_and_bottom_have_opposite_spins": false}, "structure": {"cell": {"a": 7.416, "b": 4.319, "c": 7.928, "beta": 108.34}, "sites": [["K", "1a", 0, 0, 0], ["K", "1e", 0.5, 0.5, 0], ["Np", "1f", 0, 0.5, 0.5], ["Pu", "1g", 0.5, 0, 0.5], ["Se", "2m", 0.2377, 0, 0.7115], ["Se", "2n", 0.2636, 0.5, 0.2892]], "relaxed_in": "r²SCAN+rVV10", "starting_structure": "a calculated one from the Alexandria database"}, "ground_state": {"method": "r²SCAN+rVV10", "program": "our DFT code", "energy_above_hull_meV_per_atom": 0, "magnetic_order": "ferromagnetic"}, "notes_on_the_results": {"notes": ["Part of Np 6d lies far down, among the s bands, which pull its lower mark down to −12.8 eV, and can pull its centre too, which comes out at −4.24 eV, so neither is given as a value.", "Part of Pu 6d lies far down, among the s bands, which pull its lower mark down to −12.9 eV, and can pull its centre too, which comes out at −4.70 eV, so neither is given as a value.", "The highest energy at which K 3p holds most of the states is −14.34 eV, and the next band begins 0.80 eV above that."]}, "run_times": {"this_property": ["Our DFT code, r²SCAN+rVV10 single point with density of states (8 atoms, 112 k-points, 832-point k-mesh for the density of states, spin-polarised): 5.4 min on 16 vCPUs (Intel Xeon)."]}}